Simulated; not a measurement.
{"formula": "NpCu5Al7", "space_group": "Imm2", "property": "relaxed structure and formation energy", "method": {"name": "r²SCAN", "program": "dft", "known_error": "On compounds of Pa to Cm in our tests, with or without rVV10, it missed over 50 measured formation enthalpies by 0.07 to 0.08 eV per atom and 147 volumes by 2.2% on average."}, "notes": ["A learned potential took the relaxation's first steps, and DFT finished it. No distortion of lower symmetry was looked for, except any that an order of spins or orbitals brings, so the crystal may be unstable against one.", "The values with spin–orbit coupling rest on a further run, with no atom moved and the spins started along c. All the others leave it out. With Pa to Cm we haven't tested the coupling's effect on the formation energy against measurement, and it can differ much between functionals and between programs.", "The hull is built from a list of measured and predicted phases of these elements, in the same method. Most of those were relaxed by a learned potential and then loosely by DFT, which in a few left the potential's cell as it was.", "In our tests the cohesive energies of 22 transition metals missed by 0.4 eV per atom on average, and a compound carries its elements' errors in proportion.", "In our tests the cohesive energies of Th to Cm missed by up to 1 eV per atom.", "The states at the Fermi level are averaged over about 0.1 eV.", "A label such as Cu1 counts that element's sites, in the structure's order.", "The formation energy is relative to α-Np, fcc Cu and fcc Al.", "Our list of phases has no other structure of this formula, so none was compared.", "A partly filled 5f shell has several states in r²SCAN, and a calculation can end in one that is up to 0.1 eV per atom above the lowest, with another gap and another ranking of the magnetic orders. In our tests, r²SCAN's volumes for metals with moments on uranium, plutonium or americium ran from 6% too small to 15% too large.", "The moments on neptunium are the spins alone, without the orbital moment, which opposes the spin and is usually as large or larger. The real moments on neptunium, and their order, may be quite different, and in many such metals they vanish.", "Neptunium has no stable isotope, so this crystal is radioactive.", "DFT can miss strong correlation in the 5f bands of neptunium, so the real states at the Fermi level may be quite different.", "r²SCAN can give a metal moments that are too large, or that the real one lacks, and can choose the wrong order."], "values": {"formation_energy_eV_per_atom": -0.333, "energy_above_hull_meV_per_atom": 0, "cohesive_energy_eV_per_atom": 4.1, "band_gap_eV": 0.0, "states_at_fermi_level_per_eV_per_atom": 0.24, "unenhanced_sommerfeld_coefficient_mJ_per_K2_per_mol_of_atoms": 0.56, "density_g_per_cm3": 6.46, "volume_Å3_per_atom": 14.7, "magnetic_order": "antiferromagnetic", "kind_of_order_is_decided_in_this_method": true, "net_moment_μB_per_formula_unit": 0.0, "formation_energy_with_spin_orbit_eV_per_atom": -0.325, "band_gap_with_spin_orbit_eV": 0.0, "states_at_fermi_level_with_spin_orbit_per_eV_per_atom": 0.26, "dimensions_of_bonding": 3, "is_polar": true, "nearest_neighbours_Å": {"Cu–Al": 2.51, "Cu–Cu": 2.51, "Al–Al": 2.64, "Np–Al": 3.01}, "neighbours": {"Np": "10 Al at 3.01 to 3.19 Å and 10 Cu (2 at 3.21, 4 at 3.31 and 4 at 3.34 Å)", "Cu1": "4 Cu at 2.54 Å, 6 Al (4 at 2.66 and 2 at 2.72 Å) and 2 Np at 3.21 Å [distorted icosahedron]", "Cu2": "7 Al at 2.51 to 2.71 Å, 3 Cu (1 at 2.51, 1 at 2.53 and 1 at 2.54 Å) and 2 Np at 3.31 and 3.34 Å [icosahedron]", "Al1": "9 Al at 2.64 to 3.15 Å, 4 Cu at 2.66 Å and 1 Np at 3.05 Å", "Al2": "7 Al (1 at 2.64, 2 at 2.89 and 4 at 3.12 Å), 6 Cu (4 at 2.66 and 2 at 2.72 Å) and 1 Np at 3.01 Å", "Al3": "4 Cu at 2.51 Å, 6 Al (2 at 2.72, 2 at 2.75 and 2 at 2.79 Å) and 2 Np at 3.19 Å [distorted icosahedron]", "Al4": "5 Cu (2 at 2.51, 2 at 2.57 and 1 at 2.66 Å), 5 Al at 2.72 to 2.89 Å and 2 Np at 3.11 Å [distorted icosahedron]", "Al5": "5 Cu (2 at 2.60, 1 at 2.66 and 2 at 2.71 Å), 8 Al at 2.66 to 3.15 Å and 1 Np at 3.03 Å"}, "lowest_mixture_of_other_formulas": [{"formula": "NpCu6Al6", "space_group": "Immm", "share_of_atoms": 0.5, "formation_energy_eV_per_atom": -0.337, "structure_is_from": "Alexandria"}, {"formula": "NpCu4Al8", "space_group": "I4/mmm", "share_of_atoms": 0.5, "formation_energy_eV_per_atom": -0.327, "structure_is_from": "the Materials Project"}], "energy_above_that_mixture_meV_per_atom": 0}, "structure": {"cell": {"a": 5.035, "b": 8.725, "c": 8.702}, "sites": [["Np", "2a", 0, 0, 0], ["Cu", "2b", 0, 0.5, 0.2716], ["Cu", "8e", 0.2488, 0.2518, 0.7487], ["Al", "2a", 0, 0, 0.351], ["Al", "2a", 0, 0, 0.6539], ["Al", "2b", 0, 0.5, 0.725], ["Al", "4d", 0, 0.2906, 0.4935], ["Al", "4d", 0, 0.3477, 0.0072]], "relaxed_in": "r²SCAN", "before_relaxation": {"source": "a calculated one from the Alexandria database", "space_group": "Imm2", "cell": {"a": 5.075, "b": 8.812, "c": 8.721}, "sites": [["Np", "2a", 0, 0, 0], ["Cu", "2b", 0, 0.5, 0.2707], ["Cu", "8e", 0.2487, 0.2521, 0.7477], ["Al", "2a", 0, 0, 0.3486], ["Al", "2a", 0, 0, 0.6552], ["Al", "2b", 0, 0.5, 0.7227], ["Al", "4d", 0, 0.2928, 0.4923], ["Al", "4d", 0, 0.3465, 0.0059]]}}, "notes_on_the_results": {"notes": ["The relaxed crystal is itself among the listed phases, one from Alexandria."]}, "run_times": {"relaxation_and_ground_state": ["The learned potential PET-OMat, first guess at the structure, which DFT may not use (13 atoms): 13 s on 4 vCPUs (Intel Xeon).", "r²SCAN single point, 3 runs (13 atoms, spin-polarised): from 21 s (45 k-points) to 42 s (192 k-points, light settings) on 4 vCPUs (AMD EPYC), summing to 1.7 min.", "r²SCAN single point, 5 runs (spin-polarised): from 56 s to 3.5 min (both of those: 26 atoms, 80 k-points, light settings) on 16 vCPUs (Intel Xeon), summing to 9.7 min.", "r²SCAN relaxation, 3 runs (spin-polarised): from 99 s (13 atoms, 180 k-points, 6 steps) to 4.1 min (26 atoms, 250 k-points, 5 steps) on 16 vCPUs, summing to 9.8 min.", "r²SCAN single point with band energies (26 atoms, 250 k-points, bands at 116 k-points, spin-polarised): 1.8 min on 16 vCPUs (AMD EPYC).", "r²SCAN single point with density of states (26 atoms, 54 k-points, 432-point k-mesh for the density of states, spin-polarised): 80 s on 16 vCPUs (Intel Xeon).", "r²SCAN+SOC single point with density of states (26 atoms, 54 k-points, 432-point k-mesh for the density of states): 7.5 min on 16 vCPUs (AMD EPYC).", "Together these used 8.1 vCPU-hours."]}}